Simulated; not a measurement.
{"material": "amorphous Al₅₅Zn₃₅Si₁₀ oxide", "family": "silicate glasses and oxynitrides", "design": {"base": "Al", "second": "Si", "second_percent": 10, "third": "Zn", "third_percent": 35, "fourth": null, "fourth_percent": 0, "nitrogen": 0}, "nominal_atomic_percent": {"Al": 23.16, "O": 57.89, "Si": 4.21, "Zn": 14.74}, "method": "One cell of this glass, which learned potentials quenched from the melt and DFT then relaxed. One cell's values scatter about the glass's. Springs kept the hot anions from pairing. So fast a quench leaves more disorder than a real glass has, and the composition may really crystallise or unmix. VASP then calculated the cells in r²SCAN+rVV10 at one k-point, without spin. A cell counts as relaxed if no force is over 0.15 eV/Å. A learned potential proposes how the ions follow a strain or a field, and directions in which it slides are pinned. That can leave one cell's modulus a fifth too high. The moduli are Voigt's averages, an upper bound. Neighbours are counted within 1.32 times the cation's usual distance to its three nearest anions, and their means are over the cations. The mean bond length averages each kind of bond's median. The formation energy is from the elements' crystals and molecules, whose runs had their own cutoff and k-meshes, with no correction. The electrons' responses are plain r²SCAN's. The spectrum is of independent electrons on a finer mesh, with the empty bands raised by HSE06's shift. Tauc's line is fitted where α is 30,000 to 200,000 per cm, and no gap is given where it ends well below the cells' lowest transitions. The index is at 633 nm, from ε∞ in a finite field, with that spectrum's dispersion.", "check_against_measurements": {"summary": "Against measurements on dense films and bulk glasses of oxides and oxynitrides, this method's mean error, and its root-mean-square error in a change, were: density 1% low and 5% (45 cases); Young's modulus 18% low and 21% (29 cases); index 1% high and 3% (34 cases); dielectric constant κ 3% low and 37% (76 cases); Tauc gap 13% low and 23% (31 cases, and 1 with no value). Over amorphous materials of all sorts, they were 1% high and 2% for 50 bond lengths, and 1% high and 13% for 53 coordination numbers. No formation energy or thermal conductivity was compared.", "properties": {"density": {"bar": "met", "least_change_taken_as_resolved": "12%"}, "Young's modulus": {"bar": "missed, with an error in a change of 21% (23% among films), against a bar of 11% and 64% for predicting no change", "least_change_taken_as_resolved": "26%"}, "refractive index": {"bar": "missed, with an error in a change of 4.1% among films, against a bar of 3.5% and 19% for predicting no change", "least_change_taken_as_resolved": "7%"}, "dielectric constant κ": {"bar": "missed, with an error in a change of 37% (45% among films), against a bar of 15% and 90% for predicting no change", "least_change_taken_as_resolved": "45%"}, "Tauc gap": {"bar": "missed, with an error in a change of 23%, against a bar of 9% and 39% for predicting no change", "least_change_taken_as_resolved": "26%"}, "mean bond length": {"bar": "missed, with an error in a change of 2.7% among films, against a bar of 2% and 22% for predicting no change", "least_change_taken_as_resolved": "4%"}, "mean coordination number": {"bar": "missed, with an error in a change of 13% (15% among films), against a bar of 10% and 69% for predicting no change", "least_change_taken_as_resolved": "17%"}}}, "atoms_in_the_cell": {"Al": 22, "O": 57, "Si": 5, "Zn": 14}, "density_g_per_cm3": 3.758, "youngs_modulus_gpa": 108.877, "mean_coordination": 4.488, "mean_bond_length_angstrom": 1.858, "formation_energy_ev_per_atom": -2.698, "bulk_modulus_gpa": 90.519, "shear_modulus_gpa": 41.891, "failures": [], "structure_from_the_learned_potential": {"cubic_cell_side_angstrom": 10.415, "positions_angstrom": {"Al": [[1.224, 3.931, 0.717], [0.08, 5.45, 7.157], [4.645, 0.344, 10.243], [0.156, 1.085, 4.522], [7.175, 1.686, 9.975], [0.912, 9.051, 2.717], [2.01, 9.333, 10.169], [5.669, 1.157, 2.658], [2.782, 5.106, 8.85], [2.465, 7.511, 7.64], [9.337, 4.414, 1.567], [5.787, 4.515, 10.08], [9.714, 2.356, 9.091], [4.559, 3.178, 4.562], [3.74, 5.588, 5.469], [3.48, 7.473, 3.299], [4.235, 7.414, 0.171], [8.338, 8.028, 7.714], [2.384, 9.465, 5.319], [2.098, 1.76, 9.345], [8.107, 10.215, 5.584], [8.913, 6.94, 2.87]], "O": [[4.923, 2.178, 6.298], [2.475, 8.937, 3.609], [1.708, 5.289, 10.242], [1.735, 8.059, 6.096], [3.418, 6.972, 1.651], [6.373, 10.298, 5.927], [3.672, 1.078, 8.992], [9.742, 4.129, 8.098], [5.2, 4.894, 4.748], [5.848, 2.763, 9.654], [7.328, 7.594, 2.245], [0.69, 2.714, 4.859], [1.381, 0.516, 0.043], [5.744, 6.509, 10.272], [8.08, 9.044, 4.248], [0.612, 1.564, 8.202], [4.65, 4.202, 1.027], [6.143, 9.933, 2.591], [6.093, 2.878, 3.346], [1.15, 8.493, 1.061], [1.708, 5.857, 7.605], [8.939, 1.026, 10.09], [2.362, 3.334, 8.398], [8.249, 8.023, 9.423], [8.705, 9.635, 1.708], [1.619, 8.895, 8.511], [6.795, 7.434, 6.928], [5.021, 7.631, 4.076], [4.532, 4.719, 8.64], [4.055, 6.871, 6.68], [8.747, 3.377, 2.932], [10.054, 3.313, 0.249], [9.283, 6.153, 1.308], [8.109, 5.888, 4.015], [3.336, 6.964, 9.152], [7.857, 4.152, 6.277], [8.902, 1.235, 5.025], [3.928, 9.893, 6.053], [7.373, 4.346, 1.128], [9.348, 6.744, 7.123], [2.451, 2.745, 0.592], [3.081, 3.916, 5.58], [7.187, 4.99, 8.772], [8.035, 2.458, 8.431], [2.636, 6.161, 4.18], [0.147, 5.108, 5.428], [4.459, 1.419, 1.356], [1.149, 0.204, 5.671], [3.825, 9.196, 0.096], [7.113, 1.769, 1.458], [8.921, 9.543, 7.02], [6.33, 0.122, 9.855], [0.002, 7.689, 3.392], [4.64, 1.144, 4.151], [0.448, 0.323, 2.951], [0.706, 4.603, 2.244], [3.383, 3.201, 3.072]], "Si": [[4.99, 0.677, 5.671], [7.523, 9.171, 2.731], [3.799, 2.959, 1.52], [8.074, 3.994, 7.867], [7.263, 3.167, 2.264]], "Zn": [[10.126, 0.643, 1.167], [0.393, 10.072, 7.469], [5.375, 8.315, 5.848], [1.668, 2.922, 6.591], [9.212, 3.541, 4.913], [7.65, 6.74, 0.297], [7.926, 6.098, 5.878], [1.718, 4.151, 3.921], [6.217, 6.175, 3.695], [4.566, 2.73, 8.143], [1.422, 6.593, 1.173], [5.525, 6.344, 8.072], [0.856, 6.822, 4.906], [8.017, 9.635, 10.292]]}}, "structure_relaxed_by_dft": {"cubic_cell_side_angstrom": 10.421, "positions_angstrom": {"Al": [[1.236, 3.934, 0.72], [0.074, 5.458, 7.175], [4.651, 0.341, 10.246], [0.156, 1.095, 4.525], [7.182, 1.685, 9.978], [0.912, 9.065, 2.717], [2.012, 9.352, 10.175], [5.671, 1.153, 2.66], [2.779, 5.117, 8.859], [2.463, 7.517, 7.644], [9.349, 4.402, 1.562], [5.788, 4.527, 10.086], [9.725, 2.359, 9.086], [4.565, 3.175, 4.567], [3.745, 5.583, 5.473], [3.473, 7.464, 3.292], [4.221, 7.414, 0.178], [8.335, 8.032, 7.722], [2.378, 9.464, 5.322], [2.11, 1.768, 9.338], [8.112, 10.227, 5.593], [8.925, 6.925, 2.864]], "O": [[4.93, 2.182, 6.308], [2.466, 8.928, 3.616], [1.72, 5.301, 10.265], [1.734, 8.057, 6.099], [3.384, 6.977, 1.644], [6.378, 10.308, 5.934], [3.683, 1.079, 8.991], [9.739, 4.129, 8.102], [5.207, 4.893, 4.748], [5.863, 2.774, 9.66], [7.352, 7.6, 2.245], [0.697, 2.718, 4.861], [1.392, 0.536, 0.038], [5.738, 6.509, 10.29], [8.087, 9.056, 4.26], [0.621, 1.57, 8.193], [4.679, 4.198, 1.043], [6.147, 9.937, 2.595], [6.107, 2.868, 3.354], [1.134, 8.524, 1.054], [1.699, 5.866, 7.622], [8.948, 1.028, 10.091], [2.351, 3.348, 8.412], [8.271, 8.025, 9.436], [8.708, 9.66, 1.715], [1.628, 8.908, 8.515], [6.794, 7.44, 6.939], [5.021, 7.628, 4.064], [4.531, 4.724, 8.655], [4.049, 6.873, 6.679], [8.765, 3.358, 2.928], [10.074, 3.314, 0.235], [9.32, 6.15, 1.302], [8.117, 5.876, 4.01], [3.34, 6.973, 9.152], [7.848, 4.152, 6.279], [8.91, 1.242, 5.036], [3.923, 9.902, 6.052], [7.397, 4.35, 1.136], [9.343, 6.746, 7.139], [2.471, 2.756, 0.583], [3.088, 3.91, 5.588], [7.189, 4.996, 8.789], [8.038, 2.459, 8.438], [2.639, 6.157, 4.187], [0.143, 5.11, 5.448], [4.466, 1.415, 1.354], [1.143, 0.199, 5.669], [3.824, 9.203, 0.095], [7.11, 1.768, 1.45], [8.92, 9.549, 7.03], [6.337, 0.12, 9.854], [0.005, 7.684, 3.375], [4.642, 1.15, 4.157], [0.451, 0.331, 2.954], [0.702, 4.585, 2.248], [3.393, 3.198, 3.076]], "Si": [[4.991, 0.678, 5.678], [7.532, 9.18, 2.74], [3.811, 2.956, 1.523], [8.068, 3.997, 7.872], [7.275, 3.16, 2.267]], "Zn": [[10.139, 0.651, 1.165], [0.392, 10.079, 7.476], [5.376, 8.315, 5.844], [1.661, 2.921, 6.599], [9.221, 3.561, 4.908], [7.653, 6.743, 0.294], [7.927, 6.098, 5.878], [1.726, 4.155, 3.928], [6.219, 6.169, 3.679], [4.588, 2.739, 8.151], [1.333, 6.611, 1.168], [5.516, 6.358, 8.074], [0.852, 6.821, 4.906], [8.031, 9.642, 10.3]]}}, "run_times": ["melt and quench on the learned potential PET-MAD-S 1.6 (with VASP's single points, to correct its pressure), 6 runs (98 to 102 atoms): 5,230 to 8,225 s each on 4 vCPUs (AMD EPYC, Intel Xeon).", "r²SCAN+rVV10 relaxation in VASP, 6 runs (98 to 102 atoms): 459 to 2,076 s each on 16 vCPUs (AMD EPYC, Intel Xeon).", "r²SCAN response to a field in VASP, 4 runs (100 to 102 atoms): 562 to 2,416 s each on 16 vCPUs (AMD EPYC, Intel Xeon).", "r²SCAN+rVV10 force constants in VASP, 4 runs (100 to 102 atoms): 979 to 1,251 s each on 16 vCPUs (AMD EPYC, Intel Xeon).", "r²SCAN+rVV10 elastic constants in VASP, 6 runs (98 to 102 atoms): 1,586 to 2,411 s each on 16 vCPUs (AMD EPYC, Intel Xeon).", "HSE06 levels in VASP, 4 runs (100 to 102 atoms): 174 to 233 s each on 16 vCPUs (AMD EPYC).", "r²SCAN optical spectrum in VASP, 4 runs (100 to 102 atoms): 455 to 1,241 s each on 16 vCPUs (AMD EPYC, Intel Xeon)."]}